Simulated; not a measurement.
{"material": "amorphous Ti₂₃La₆Te₇₁ oxide", "family": "optical oxide films and glasses", "design": {"base": "Te", "second": "Ti", "second_percent": 23, "third": "La", "third_percent": 6, "fourth": null, "fourth_percent": 0}, "nominal_atomic_percent": {"La": 2.02, "O": 66.33, "Te": 23.91, "Ti": 7.74}, "method": "The learned potential PET-MAD-S 1.6 cooled 6 melts of about 100 atoms (starting temperature 2700 to 3000 K) at 60 to 67 K/ps, with its pressure corrected to DFT's, to 45% of their starting temperature, and then to 300 K in a few ps. r²SCAN+rVV10 then relaxed each glass's atoms and volume at 0 K. Springs kept the hot anions from pairing. So fast a quench leaves more disorder than a real glass has, and the composition may really crystallise or unmix. VASP then calculated the cells in r²SCAN+rVV10 at one k-point, without spin. A cell counts as relaxed if no force is over 0.15 eV/Å. A learned potential proposes how the ions follow a strain or a field, and directions in which it slides are pinned. That can leave one cell's modulus a fifth too high. The moduli are Voigt's averages, an upper bound. Neighbours are counted within 1.32 times the cation's usual distance to its three nearest anions, and their means are over the cations. The mean bond length averages each kind of bond's median. The formation energy is from the elements' crystals and molecules, whose runs had their own cutoff and k-meshes, with no correction. The electrons' responses are plain r²SCAN's. The spectrum is of independent electrons on a finer mesh, with the empty bands raised by HSE06's shift. Tauc's line is fitted where α is 30,000 to 200,000 per cm, and no gap is given where it ends well below the cells' lowest transitions. The index is at 633 nm, from ε∞ in a finite field, with that spectrum's dispersion.", "check_against_measurements": {"summary": "Against measurements on dense films and bulk glasses of oxides and oxynitrides, this method's mean error, and its root-mean-square error in a change, were: density 1% low and 5% (45 cases); Young's modulus 18% low and 21% (29 cases); index 1% high and 3% (34 cases); dielectric constant κ 3% low and 37% (76 cases); Tauc gap 13% low and 23% (31 cases, and 1 with no value). Over amorphous materials of all sorts, they were 1% high and 2% for 50 bond lengths, and 1% high and 13% for 53 coordination numbers. No formation energy or thermal conductivity was compared.", "properties": {"density": {"bar": "met", "least_change_taken_as_resolved": "12%"}, "Young's modulus": {"bar": "missed, with an error in a change of 21% (23% among films), against a bar of 11% and 64% for predicting no change", "least_change_taken_as_resolved": "26%"}, "refractive index": {"bar": "missed, with an error in a change of 4.1% among films, against a bar of 3.5% and 19% for predicting no change", "least_change_taken_as_resolved": "7%"}, "dielectric constant κ": {"bar": "missed, with an error in a change of 37% (45% among films), against a bar of 15% and 90% for predicting no change", "least_change_taken_as_resolved": "57%"}, "Tauc gap": {"bar": "missed, with an error in a change of 23%, against a bar of 9% and 39% for predicting no change", "least_change_taken_as_resolved": "26%"}, "mean bond length": {"bar": "missed, with an error in a change of 2.7% among films, against a bar of 2% and 22% for predicting no change", "least_change_taken_as_resolved": "4%"}, "mean coordination number": {"bar": "missed, with an error in a change of 13% (15% among films), against a bar of 10% and 69% for predicting no change", "least_change_taken_as_resolved": "17%"}}}, "density_g_per_cm3": {"mean": 5.177, "standard_error": 0.03, "cells": 6}, "youngs_modulus_gpa": {"mean": 50.647, "standard_error": 2.484, "cells": 6}, "refractive_index": {"mean": 2.185, "standard_error": 0.016, "cells": 4}, "static_dielectric_constant": {"mean": 22.595, "standard_error": 1.319, "cells": 4}, "tauc_gap_ev": {"mean": 3.695, "standard_error": 0.023, "cells": 4}, "mean_coordination": {"mean": 4.567, "standard_error": 0.032, "cells": 6}, "mean_bond_length_angstrom": {"mean": 2.001, "standard_error": 0.003, "cells": 6}, "formation_energy_ev_per_atom": {"mean": -1.759, "standard_error": 0.009, "cells": 6}, "reuss_lower_bound_on_youngs_modulus_gpa": 46.235, "neighbours": {"La": {"O": {"number": 8.25, "median_distance_angstrom": 2.541}}, "O": {"La": {"number": 0.248, "median_distance_angstrom": 2.541}, "Te": {"number": 1.418, "median_distance_angstrom": 1.939}, "Ti": {"number": 0.652, "median_distance_angstrom": 1.932}}, "Te": {"O": {"number": 3.938, "median_distance_angstrom": 1.939}}, "Ti": {"O": {"number": 5.553, "median_distance_angstrom": 1.932}}}, "spectrum": {"note": "Near and below the gap it includes the defect states that so fast a quench leaves.", "photon_energy_ev": [2.7, 3.2, 3.7, 4.2, 4.7, 5.2, 5.7, 6.2, 6.7], "epsilon_2": [0.0, 0.0, 0.021, 0.628, 2.322, 3.654, 4.984, 5.43, 5.645]}, "notes_on_the_results": {"remarks": ["HSE06's highest filled and lowest empty levels at Γ, which may be a defect's, lie 3.75, 3.73, 3.87, 3.68 eV apart in the cells. It puts the six levels on each side of the gap 0.99 eV further apart, on average, than r²SCAN does.", "Tauc's line is fitted to the cells' mean r²SCAN spectrum of independent electrons, raised by that much, where α is 30,000 to 200,000 cm⁻¹. α first reaches 10,000 cm⁻¹ at 3.90 eV and 100,000 cm⁻¹ at 4.40 eV.", "The cells' own indices are 2.207, 2.214, 2.175, 2.144, and those cells' mean density is 5.175 g/cm³."]}, "run_times": ["melt and quench on the learned potential PET-MAD-S 1.6 (with VASP's single points, to correct its pressure), 6 runs (98 to 101 atoms): 4,037 to 9,836 s each on 4 vCPUs (AMD EPYC, Intel Xeon).", "r²SCAN+rVV10 relaxation in VASP, 6 runs (98 to 101 atoms): 628 to 3,332 s each on 16 vCPUs (AMD EPYC, Intel Xeon).", "r²SCAN response to a field in VASP, 4 runs (98 to 101 atoms): 2,303 to 4,048 s each on 16 vCPUs (AMD EPYC).", "r²SCAN+rVV10 force constants in VASP, 4 runs (98 to 101 atoms): 679 to 1,067 s each on 16 vCPUs (AMD EPYC, Intel Xeon).", "r²SCAN+rVV10 elastic constants in VASP, 6 runs (98 to 101 atoms): 880 to 2,236 s each on 16 vCPUs (AMD EPYC, Intel Xeon).", "HSE06 levels in VASP, 4 runs (98 to 101 atoms): 191 to 399 s each on 16 vCPUs (AMD EPYC, Intel Xeon).", "r²SCAN optical spectrum in VASP, 4 runs (98 to 101 atoms): 759 to 2,117 s each on 16 vCPUs (AMD EPYC)."]}